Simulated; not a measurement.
{"formula": "ZrNbGa6", "space_group": "P4/mmm", "property": "Bader charges", "method": {"name": "r²SCAN, with Bader's analysis of the density", "program": "our DFT code", "known_error": "In our tests on over 100 crystals, our DFT code's and VASP's mean charges of an element differed by 0.01 e in the median, and by about 0.3 e at most, in perchlorates, where our DFT code's match a calculation with all the electrons."}, "notes": ["Sites are numbered by element in the order of the structure's list, and are given only where an element's atoms differ by 0.05 e or more.", "A Bader charge is not an oxidation state: in a salt it's usually smaller, and in an alloy it also counts how the atoms share the space.", "Our own script averages the atoms' charges, and gives any maximum of the density on a bond between two like atoms of a non-metal or metalloid to those atoms.", "Electrons between the atoms, as in an electride, count as an atom's unless the density has a maximum there."], "values": {"mean_charges_e": {"Zr": 1.25, "Nb": 0.71, "Ga": -0.33}, "charges_of_unlike_sites_e": {"Ga1": -0.27, "Ga2": -0.5, "Ga3": -0.3}, "mean_basin_volumes_Å3": {"Zr": 14.7, "Nb": 16.1, "Ga": 16.7}}, "structure": {"cell": {"a": 3.83, "c": 8.944}, "sites": [["Zr", "1a", 0, 0, 0], ["Nb", "1d", 0.5, 0.5, 0.5], ["Ga", "1b", 0, 0, 0.5], ["Ga", "1c", 0.5, 0.5, 0], ["Ga", "4i", 0, 0.5, 0.2556]], "relaxed_in": "r²SCAN", "starting_structure": "a calculated one, made by putting other elements into a structure from the Materials Project or the Crystallography Open Database and relaxing it with the learned potential PET-OMat"}, "ground_state": {"method": "r²SCAN", "program": "our DFT code", "energy_above_hull_meV_per_atom": 4, "magnetic_order": "none"}, "run_times": {"this_property": ["Our DFT code, r²SCAN single point with Bader charges (8 atoms, 648 k-points): 18 s on 4 vCPUs (AMD EPYC)."]}}